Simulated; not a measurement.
{"formula": "Ge5SeS4", "space_group": "C2/m", "property": "dielectric response", "method": {"name": "r²SCAN perturbation theory, at 0 K", "program": "dft", "known_error": "In our tests against measurements, in r²SCAN, electronic permittivities were typically 5% off (81 crystals)."}, "notes": ["HSE06, or a U, can also open a gap in a crystal that is really a metal, and an insulator's response then doesn't apply to it."], "caution": "Some of these results are doubtful; see the notes after them.", "values": {"static_permittivity": null, "electronic_permittivity": null, "ionic_permittivity": null, "refractive_index": null, "principal_refractive_indices": null, "birefringence": null, "reflectance_below_the_gap": null, "electronic_polarisability_Å3_per_formula_unit": null, "static_permittivity_tensor": null, "electronic_permittivity_tensor": null, "born_charges_e": null, "infrared_active_frequencies_cm-1": null, "permittivity_that_each_adds": null, "other_optical_frequencies_cm-1": null, "highest_polar_longitudinal_frequency_cm-1": null}, "structure": {"cell": {"a": 12.755, "b": 3.851, "c": 9.456, "beta": 119.45}, "sites": [["Ge", "2a", 0, 0, 0], ["Ge", "4i", 0.2046, 0, 0.8021], ["Ge", "4i", 0.4024, 0, 0.614], ["Se", "2c", 0, 0, 0.5], ["S", "4i", 0.1998, 0, 0.2923], ["S", "4i", 0.4049, 0, 0.105]], "relaxed_in": "r²SCAN", "starting_structure": "a calculated one from the Alexandria database"}, "ground_state": {"method": "r²SCAN", "program": "dft", "energy_above_hull_meV_per_atom": 156, "magnetic_order": "none"}, "notes_on_the_results": {"notes": ["No permittivity is given. In r²SCAN the crystal has no gap, so it screens a steady field completely.", "The crystal has no gap in r²SCAN, and a separate run found one of 0.14 eV in HSE06.", "The remaining notes are on the crystal's structure and ground state.", "The ground state's bands, in r²SCAN, touch or overlap only slightly, and that functional can close a real gap."]}}